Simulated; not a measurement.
{"formula": "C14H15NO2S", "space_group": "P-1", "property": "refractive index and optical absorption", "method": {"name": "r²SCAN+rVV10 by independent particles, moved to HSE06's gap, without excitons, local fields, phonons or spin–orbit coupling", "program": "dft", "known_error": "In our tests on three crystals of molecules or rare-gas atoms the refractive index was 6 to 9% too high, partly because their relaxed cells are denser than the measured ones."}, "notes": ["Local fields, which are strong in a molecule or a molecular ion, would lower the index most along its bonds, and can halve the birefringence, though they hardly changed a carbonate's.", "The onsets rest on HSE06's gap, which is too narrow in such crystals, and leave out excitons, which lower a real edge and so take back much of that error, or reverse it. In our two tests, that gap lay 0.3 and 0.4 eV above the measured edge of absorption.", "Coordinates of k are in the reciprocal axes of the conventional cell.", "The remaining notes are on the crystal's structure and ground state.", "In a crystal of molecules, the gap in r²SCAN+rVV10 was typically 35 to 45% narrower than by G₀W₀ in our tests."], "values": {"refractive_index_at_long_wavelengths": 1.75, "electronic_permittivity": 3.06, "refractive_index_at_589_nm": 1.79, "refractive_index_at_589_nm_by_polarisation": {"at 48° from c": 1.62, "at 25° from a": 1.82, "at 34° from b": 1.91}, "birefringence_at_long_wavelengths": 0.25, "birefringence_at_589_nm": 0.283, "abbe_number": 26, "onset_of_direct_absorption_at_1_per_μm_eV": 5.14, "onset_above_band_gap_eV": 0.04, "onset_of_direct_absorption_at_10_per_μm_eV": 5.15, "direct_absorption_at_589_nm_per_μm": 0, "efficiency_of_an_ideal_solar_cell_0.5_μm_thick_by_direct_absorption_percent": 0.0}, "structure": {"cell": {"a": 9.152, "b": 9.143, "c": 9.532, "alpha": 93.18, "beta": 115.34, "gamma": 116.23}, "sites": [["C", "2i", 0.0358, 0.334, 0.0212], ["C", "2i", 0.0213, 0.8177, 0.0825], ["C", "2i", 0.1157, 0.1594, 0.9082], ["C", "2i", 0.0963, 0.2162, 0.5243], ["C", "2i", 0.1539, 0.4789, 0.6914], ["C", "2i", 0.1744, 0.4047, 0.5744], ["C", "2i", 0.2257, 0.4618, 0.1121], ["C", "2i", 0.2267, 0.953, 0.1918], ["C", "2i", 0.2308, 0.6542, 0.7413], ["C", "2i", 0.3052, 0.2867, 0.9986], ["C", "2i", 0.2728, 0.5107, 0.507], ["C", "2i", 0.3265, 0.7568, 0.6714], ["C", "2i", 0.3608, 0.4386, 0.1008], ["C", "2i", 0.3481, 0.686, 0.5533], ["H", "2i", 0.0413, 0.1673, 0.3944], ["H", "2i", 0.0693, 0.6462, 0.9715], ["H", "2i", 0.074, 0.0417, 0.8284], ["H", "2i", -0.0172, 0.1467, 0.5497], ["H", "2i", 0.077, 0.3987, 0.7443], ["H", "2i", 0.2156, 0.7114, 0.8328], ["H", "2i", 0.206, 0.1861, 0.5898], ["H", "2i", 0.2679, 0.5804, 0.1905], ["H", "2i", 0.2428, 0.0801, 0.2049], ["H", "2i", 0.2768, 0.937, 0.3133], ["H", "2i", 0.2888, 0.4541, 0.4154], ["H", "2i", 0.3256, 0.9695, 0.0257], ["H", "2i", 0.4092, 0.2674, 0.9884], ["H", "2i", 0.4211, 0.7666, 0.498], ["H", "2i", 0.5084, 0.5378, 0.1706], ["O", "2i", 0.3561, 1.0147, 0.8357], ["O", "2i", 0.4163, 0.0462, 0.605], ["N", "2i", 0.3443, 0.9394, 0.1314], ["S", "2i", 0.4311, 0.9797, 0.7408]], "relaxed_in": "r²SCAN+rVV10", "starting_structure": "a measured one from the Crystallography Open Database"}, "ground_state": {"method": "r²SCAN+rVV10", "program": "dft", "energy_above_hull_meV_per_atom": 182, "magnetic_order": "none"}, "notes_on_the_results": {"notes": ["Every transition is moved up by 0.78 eV, which makes the least direct gap 5.14 eV, as in HSE06. The band gap in HSE06 is 5.09 eV, and without phonons nothing is absorbed between the two.", "The transition across r²SCAN+rVV10's least direct gap, at a point near k = (−0.35, 0.56, 0.4), is weak: its Kane energy 2|p|²/m is 0.15 eV, as a mean over polarisations. The first transition at that point whose mean Kane energy is 1 eV or more lies 0.30 eV higher. But absorption is strong just above that gap, so the transition across the least direct gap doesn't describe the edge.", "Some polarisation reaches 1 per μm at 5.14 eV, and at 5.32 eV all of them do, a spread of 0.19 eV. The first polarisation lies at 47° from b and the last at 47° from a, 86° apart.", "Up to 12 eV, the mean ε₂, smoothed by 0.1 eV, has a peak of 6.6 at 6.1 eV.", "The remaining notes are on the crystal's structure and ground state.", "Its volume ends 7% smaller than in the measured structure from which it began. The calculation leaves out thermal and zero-point expansion."]}, "run_times": {"this_property": ["HSE06 single point with band energies (66 atoms, 12 k-points, bands at 9 k-points): 75 s on 32 vCPUs (Intel Xeon).", "r²SCAN+rVV10 single point with independent-particle optics (66 atoms, 3×3×3 k-mesh, 248 bands, k·p interpolation between the k-points): 31 s on 16 vCPUs (Intel Xeon).", "r²SCAN+rVV10 single point with independent-particle optics (66 atoms, 3×3×3 k-mesh, 1 k-point for the optics, 98 empty bands): 48 s on 16 vCPUs (Intel Xeon).", "Together these used 61 vCPU-minutes."]}}